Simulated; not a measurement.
{"formula": "Rb2B2Se7", "space_group": "C2/c", "property": "effective masses", "method": {"name": "r²SCAN+rVV10 without spin–orbit coupling or phonons, as the bare bands' conductivity masses, averaged over each edge's carriers at 300 K", "program": "The DFT code and BoltzTraP2 26.3.1", "known_error": "In our tests against HSE06 with spin–orbit coupling, r²SCAN's mean masses were 8% off for the electrons of 12 semiconductors and 13% off for the holes of nine, which were mostly too light."}, "notes": ["A carrier's mass is the harmonic mean over directions.", "The distance to the next band is the least at one k-point, among the states within 0.1 eV of the edge.", "Coordinates of k are in the reciprocal axes of the conventional cell.", "The remaining notes are on the crystal's structure and ground state.", "The gap in r²SCAN+rVV10 is typically 20 to 30% too narrow, by our tests."], "values": {"electron_mass_mₑ": 0.76, "electron_masses_by_direction_mₑ": {"at 15° from the normal to the bc plane": 0.29, "at 15° from c": 2.6, "along b": 10}, "electron_density_of_states_mass_mₑ": 2.5, "effective_density_of_conduction_states_at_300_K_per_cm3": 9.7e+19, "conduction_bottom_at": "near k = (1, 0.33, 0)", "distance_to_the_next_conduction_band_eV": 0.09, "hole_mass_mₑ": 2.3, "hole_masses_by_direction_mₑ": {"at 6° from c": 1.3, "along b": 2.1, "at 6° from the normal to the bc plane": 12}, "hole_density_of_states_mass_mₑ": 3.1, "effective_density_of_valence_states_at_300_K_per_cm3": 1.4e+20, "valence_top_at": "Γ", "distance_to_the_next_valence_band_eV": 0.08}, "structure": {"cell": {"a": 15.723, "b": 7.248, "c": 12.388, "beta": 121.09}, "sites": [["Rb", "8f", 0.1046, 0.2312, 0.0197], ["B", "8f", 0.1161, 0.2709, 0.3487], ["Se", "4e", 0, 0.4539, 0.25], ["Se", "8f", 0.0817, 0.014, 0.2671], ["Se", "8f", 0.1301, 0.2917, 0.5218], ["Se", "8f", 0.228, 0.3851, 0.3337]], "relaxed_in": "r²SCAN+rVV10", "starting_structure": "a measured one from the Crystallography Open Database"}, "ground_state": {"method": "r²SCAN+rVV10", "program": "dft", "energy_above_hull_meV_per_atom": 0, "magnetic_order": "none"}, "run_times": {"this_property": ["r²SCAN+rVV10 single point with band energies, 7 runs (22 atoms, 24 k-points): from 9 s (bands at 2 k-points) to 54 s (bands at 320 k-points) on 16 vCPUs (AMD EPYC), summing to 4.2 min.", "BoltzTraP2, band interpolation and Boltzmann transport (22 atoms, 10 bands, 750 irreducible k-points): 26 s on 4 vCPUs (AMD EPYC).", "Together these used 70 vCPU-minutes."]}}